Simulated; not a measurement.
{"formula": "CH4O7P2Pu", "space_group": "P-1", "property": "refractive index and optical absorption", "method": {"name": "r²SCAN+rVV10 by independent particles, moved to HSE06's gap, without excitons, local fields, phonons or spin–orbit coupling", "program": "dft", "known_error": "We have no test on magnets, and in our tests on 54 other crystals with direct gaps over 1.2 eV, it missed the refractive index measured below the gap by 3% on average."}, "notes": ["Spin–orbit coupling, which is left out, splits a partly filled f shell, and may change the gap and this spectrum markedly.", "The onsets share the error of HSE06's gap. We have no test on such magnets, and in our tests on four magnetic dioxides of actinides HSE06 missed the measured gap by 0.3 eV on average.", "Coordinates of k are in the reciprocal axes of the conventional cell.", "The remaining notes are on the crystal's structure and ground state.", "A partly filled 5f shell has several states in r²SCAN, and a calculation can end in one that is up to 0.1 eV per atom above the lowest, with another gap and another ranking of the magnetic orders.", "r²SCAN puts the filled 5f levels of plutonium too high and the empty ones too low, so the real gap may be much wider than r²SCAN's, as it was by 1.5 to 2 eV in our tests of three dioxides.", "r²SCAN+rVV10 can choose the wrong magnetic order, or give one to a crystal that really has none."], "caution": "The crystal's structure or ground state is in some doubt; see the notes after the results.", "structure": {"cell": {"a": 8.608, "b": 8.655, "c": 9.533, "alpha": 70.78, "beta": 73.02, "gamma": 82.67}, "sites": [["Pu", "2i", 0.1752, 0.4336, 0.2176], ["Pu", "2i", 0.3041, 0.0395, 0.7884], ["H", "2i", 0.0139, 0.8146, 0.8954], ["H", "2i", 0.0623, 0.8002, 0.0482], ["H", "2i", 0.1744, 0.9227, 0.459], ["H", "2i", 0.2957, 0.7779, 0.3767], ["H", "2i", 0.3056, 0.5623, 0.5626], ["H", "2i", 0.3544, 0.7557, 0.0908], ["H", "2i", 0.4673, 0.4489, 0.6311], ["H", "2i", 0.4939, 0.6166, 0.0769], ["C", "2i", 0.1984, 0.8712, 0.3637], ["C", "2i", 0.3749, 0.5447, 0.6467], ["P", "2i", 0.0223, 0.7717, 0.3752], ["P", "2i", 0.235, 0.4567, 0.8307], ["P", "2i", 0.2753, 0.0272, 0.1846], ["P", "2i", 0.4789, 0.7287, 0.6065], ["O", "2i", 0.0296, 0.3414, 0.4596], ["O", "2i", 0.0689, 0.5427, 0.8323], ["O", "2i", 0.0719, 0.6747, 0.2593], ["O", "2i", 0.096, 0.8397, 0.936], ["O", "2i", 0.1069, 0.0968, 0.665], ["O", "2i", 0.17, 0.1836, 0.1887], ["O", "2i", 0.2308, 0.2758, 0.8427], ["O", "2i", 0.2638, 0.964, 0.0562], ["O", "2i", 0.3003, 0.4745, 0.9582], ["O", "2i", 0.3563, 0.8516, 0.6638], ["O", "2i", 0.3831, 0.3192, 0.3146], ["O", "2i", 0.3845, 0.6406, 0.1349], ["O", "2i", 0.4515, 0.2097, 0.569], ["O", "2i", 0.4525, 0.0514, 0.1723]], "relaxed_in": "r²SCAN+rVV10", "starting_structure": "a measured one from the Crystallography Open Database"}, "values": {"refractive_index_at_long_wavelengths": 1.77, "electronic_permittivity": 3.12, "refractive_index_at_589_nm": 1.8, "refractive_index_at_589_nm_by_polarisation": {"at 47° from b": 1.76, "at 10° from c": 1.8, "at 40° from a": 1.84}, "birefringence_at_long_wavelengths": 0.064, "birefringence_at_589_nm": 0.074, "abbe_number": 28, "onset_of_direct_absorption_at_1_per_μm_eV": 3.32, "onset_above_band_gap_eV": 0.04, "onset_of_direct_absorption_at_10_per_μm_eV": 4.58, "direct_absorption_at_589_nm_per_μm": 0, "efficiency_of_an_ideal_solar_cell_0.5_μm_thick_by_direct_absorption_percent": 2.0}, "ground_state": {"method": "r²SCAN+rVV10", "program": "dft", "energy_above_hull_meV_per_atom": 67, "magnetic_order": "ferromagnetic", "kind_of_order_is_decided_in_this_method": false}, "notes_on_the_results": {"notes": ["Every transition is moved up by 1.80 eV, which makes the least direct gap 3.28 eV, as in HSE06. That is also its band gap.", "The transition across r²SCAN+rVV10's least direct gap, at a point near k = (−0.17, 0.22, 0.14), is forbidden or nearly so: its Kane energy 2|p|²/m is under 0.01 eV. No transition at that point up to 3.0 eV higher has a mean Kane energy of 1 eV.", "Some polarisation reaches 1 per μm at 3.29 eV, and at 3.42 eV all of them do, a spread of 0.13 eV.", "Up to 10 eV, the mean ε₂, smoothed, has peaks of 0.47 at 3.9 eV, 1.2 at 5.5 eV, 1.2 at 6.4 eV and 1.4 at 8.5 eV.", "The shift exceeds the gap that it corrects, so the strength of the absorption near the edge is uncertain. Where that absorption is strong, the index is uncertain too, even at long wavelengths. In a magnet one shift for all transitions is crude, and those within an ion's own shell, which colour many such crystals, are missing. With Pu, spin–orbit coupling could lower the edge by as much as 1.2 eV. If p, d or f levels of Pu form a band edge, spin–orbit coupling mixes them, which can brighten a weak or forbidden transition, though not one that parity forbids, and can shrink the spread between polarisations. r²SCAN+rVV10 misplaces the f levels of Pu, so the transitions from or to them are unreliable.", "The remaining notes are on the crystal's structure and ground state.", "One or more listed phases that could matter here are left out of all this, since they fall under Schedule 2B of the Chemical Weapons Convention, which covers precursors. So the energy above the hull may be too low.", "The ground state's moments on plutonium are the spins alone, without the orbital moments that spin–orbit coupling brings. The real moments on plutonium, and their order, may be quite different, or they may vanish.", "The magnetic order is undecided, since the lowest states are too close to rank with confidence.", "The gap depends on the order: in r²SCAN+rVV10 and on the same k-points, another state, with opposed spins and no net moment, has a gap that is 0.07 eV wider."]}, "run_times": {"this_property": ["HSE06 single point with band energies, 2 runs (60 atoms, 12 k-points, bands at 3 k-points, spin-polarised): 8.7 to 32 min each on 32 vCPUs (AMD EPYC).", "PBEsol+U single point, with its SCF unconverged (60 atoms, 6 k-points, spin-polarised): 84 s on 16 vCPUs (AMD EPYC).", "PBEsol+U single point, 2 runs (60 atoms, 6 k-points, spin-polarised): 19 s to 2.4 min each on 16 vCPUs (AMD EPYC).", "PBEsol+U search for the lowest filling of the orbitals (60 atoms, 6 k-points, spin-polarised, light settings): 2.5 min on 16 vCPUs (Intel Xeon).", "r²SCAN+rVV10 single point with independent-particle optics, 2 runs (60 atoms, 96 k-points, spin-polarised): 9.4 min (1 k-point for the optics, 121 empty bands) and 17 min (199 empty bands) on 32 vCPUs (AMD EPYC).", "r²SCAN+rVV10 single point with independent-particle optics, with its SCF unconverged (60 atoms, 96 k-points, 1 k-point for the optics, 121 empty bands, spin-polarised): 9.7 min on 16 vCPUs (AMD EPYC).", "Together these used 40 vCPU-hours."]}}